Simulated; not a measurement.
{"formula": "Na3Tm2InSe6", "space_group": "C2/m", "property": "point defect", "of": {"defect": "Mn on In's site"}, "method": {"name": "HSE06 supercell at one k-point, with the atoms held where r²SCAN+rVV10 left them after a search in PBEsol, and corrected for its size", "program": "VASP 6.6.1, with our DFT code for the band gap and the permittivities, and pydefect 0.10.1 for the correction", "known_error": "Twelve levels of V to Ni in five semiconductors, none an oxide or halide, lay 0.2 eV too near the valence band on average and up to 0.75."}, "notes": ["Charges from +4 to −2 were calculated, in a supercell of 48 atoms whose images lie 10.8 Å apart. There, at one mean-value k-point, away from Γ, VASP relaxed 41 defect structures with PBEsol, and then, with r²SCAN+rVV10, the best at each charge that the defect held. A relaxation stops, often at its first step in the second functional, once it is predicted to gain under 4 meV more in the first or 8 meV in the second, and that gain is counted. One that runs out of steps may have up to 50 meV left. The size correction (after Kumagai and Oba) uses a static permittivity of 9.2 to 16.6 by axis.", "Where Mn has a partly filled d or f shell, its levels are less sure, since its structures and spins come from semilocal functionals, and a hybrid too can misplace such a shell.", "Only the nearest neighbours are listed, so longer bonds may be left out.", "The remaining notes are on the crystal's structure and ground state.", "Tm is calculated as trivalent, with its 4f electrons held in the core, so their moment and levels are left out. Its PAW file is pslibrary's, regenerated with an added f projector that was set by agreement with VASP.", "Tm's empty 4f level may really lie below the conduction band, and narrow the gap.", "The gap in r²SCAN+rVV10 is typically 20 to 30% too narrow, by our tests."], "structure": {"cell": {"a": 6.973, "b": 12.076, "c": 7.272, "beta": 108.61}, "sites": [["Na", "2a", 0, 0, 0], ["Na", "4g", 0, 0.3342, 0], ["Tm", "4h", 0, 0.1667, 0.5], ["In", "2d", 0, 0.5, 0.5], ["Se", "4i", 0.247, 0, 0.7281], ["Se", "8j", 0.2409, 0.3353, 0.7289]], "relaxed_in": "r²SCAN+rVV10", "starting_structure": "a calculated one from the Alexandria database"}, "values": {"host_band_gap_eV": 2.21, "stable_charges": [1, 0, -1], "transition_levels": [{"charges": "+1/0", "above_valence_band_eV": 0.34, "below_conduction_band_eV": 1.86}, {"charges": "0/-1", "above_valence_band_eV": 0.67, "below_conduction_band_eV": 1.54}]}, "ground_state": {"method": "r²SCAN+rVV10", "program": "our DFT code", "energy_above_hull_meV_per_atom": 19, "magnetic_order_without_4f_moments": "none"}, "notes_on_the_results": {"notes": ["VASP then ran HSE06 on six of the defect's structures and on the perfect cell, with the atoms held. Those are the states that were stable in r²SCAN or might become so, with any other spin that lay lowest in PBEsol but that neither of the two could hold, and the hybrid hasn't tested any other charge. The valence-band top is the perfect cell's highest level, moved by r²SCAN's step from its k-point to the true top, and the gap of 2.2 eV is HSE06's by our DFT code. The 4f electrons of Tm are held in the core, so any band edge, level or trapping that they would bring is left out.", "As the Fermi level rises through the gap, the defect's charge goes from +1 to 0, then −1. (+1/0) lies 0.34 eV above the valence-band top and 1.86 eV below the conduction-band bottom. (0/−1) lies 0.67 eV above the valence-band top and 1.54 eV below the conduction-band bottom.", "Counting from the valence-band top, the study from r²SCAN+rVV10's energies, in the same gap, has (+1/0) at 0.56 eV; (0/−1) at 0.89 eV.", "At a charge of +1, with three unpaired electrons and 83% of the atoms' spin on one Mn, it has 6 Se at 2.58 Å, where In had 6 Se at 2.78 Å. At a charge of 0, with four unpaired electrons and 90% of the atoms' spin on one Mn, it has 6 Se at 2.62 to 2.83 Å, where In had 6 Se at 2.78 Å. At a charge of −1, with five unpaired electrons and 97% of the atoms' spin on one Mn, it has 6 Se at 2.79 Å, where In had 6 Se at 2.78 Å.", "In HSE06 some of the charge is in a band at a charge of +4 and −2, so those are left out.", "These further numbers aren't settled. A state at a charge of +2 isn't counted, since a carrier is held only weakly or loosely, and a distortion that wasn't calculated might trap it. If it is counted, then by HSE06's own states, at +4, +2, +1, 0, −1 and −2, the uncounted state at a charge of +2 misses being stable by 0.35 eV. The energy of so spread a hole depends on the cell. At its one k-point, the perfect crystal's highest filled level lies 0.19 eV below the valence-band top, and the hole gains up to 0.11 eV by exchange with itself."]}, "run_times": {"this_property": ["Our DFT code, r²SCAN single point, 2 runs (12 atoms): 21 s (32 k-points) and 47 s (135 k-points) on 4 vCPUs (Intel Xeon).", "Our DFT code, r²SCAN single point with band energies (12 atoms, 32 k-points, bands at 84 k-points): 12 s on 16 vCPUs (AMD EPYC).", "Our DFT code, r²SCAN single point with band energies, 3 runs (12 atoms): from 13 s (32 k-points, bands at 11 k-points) to 25 s (84 k-points, bands at 4 k-points) on 4 vCPUs (Intel Xeon), summing to 57 s.", "Our DFT code, HSE06 single point with band energies (12 atoms, 36 k-points, bands at 2 k-points): 97 s on 16 vCPUs (AMD EPYC).", "Our DFT code, r²SCAN DFPT Γ-point phonons, permittivity and Born charges with their ground state (12 atoms, 60 k-points, 320-point k-mesh for the field's response in a reduced basis): 15 min on 16 vCPUs (Intel Xeon).", "pydefect, finite-size charge corrections, 47 runs: 1 to 3 s each on 4 vCPUs (AMD EPYC), summing to 87 s.", "Its runs, timed or not, include those on the perfect crystal, and the semilocal search for the defect's structures."]}}